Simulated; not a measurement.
{"formula": "AgAu2Zn4", "space_group": "P2_1/m", "property": "orbital make-up of the electronic states", "method": {"name": "r²SCAN, with Löwdin's projections of the states", "program": "our DFT code", "known_error": "In our tests on 61 crystals, our DFT code and VASP agreed within 0.05 eV on a centre and 1 point on a share nine times in ten, but another choice of orbitals often changes a share by 10 to 60% of itself, and typically moves a centre by 0.1 eV, or by 0.3 for an early metal's d and 0.7 for a metal's p."}, "notes": ["Our DFT code projects the states on free atoms' orbitals, made orthogonal by Löwdin's method, and our own script averages over energy, so counts and shares are approximate.", "A shell's centre is the mean energy of the middle 80% of its filled states, over all its element's atoms, and its marks are the means around their 10% and 90% points. Its count includes its share of the bonds, so a formally empty shell has one too.", "In our tests against measurement (in arXiv:1505.05245 and arXiv:2007.11150), r²SCAN put the d states of Zn and Cd 1.6 to 3.2 eV too high.", "Energies are from the Fermi level, and states are counted down to −12 eV, or −17 for Zn 3d. A shell may have gaps between its marks, so its centre is a mean and needn't be a level. Weight in a distant band can pull a mark far out, and the centre too.", "Densities of states are of both spins, and are converged to about 5%, except beside narrow peaks and in dips. Those at the Fermi level are averaged over about 0.1 eV, so beside a steep edge they take in its tail.", "These states are calculated without spin–orbit coupling, which would split Au 5d."], "caution": "Some of these results are doubtful; see the notes after them.", "structure": {"cell": {"a": 6.698, "b": 5.04, "c": 7.224, "beta": 114.27}, "sites": [["Ag", "2e", 0.2364, 0.25, 0.2132], ["Au", "2e", 0.6439, 0.25, 0.5736], ["Au", "2e", 0.7756, 0.25, 0.0125], ["Zn", "2e", -0.0031, 0.25, 0.4324], ["Zn", "2e", 0.0599, 0.25, 0.8122], ["Zn", "4f", 0.391, 0.0069, 0.7586]], "relaxed_in": "r²SCAN", "starting_structure": "a calculated one from the Alexandria database"}, "values": {"filled_shells": {"Ag 4d": {"electrons_per_atom": 9.9, "centre_eV": -5.11, "lower_mark_eV": -6.6, "upper_mark_eV": -3.8}, "Au 5d": {"electrons_per_atom": 9.8, "centre_eV": -5.0, "lower_mark_eV": -6.9, "upper_mark_eV": -3.5}, "Zn 3d": {"electrons_per_atom": 10.0, "centre_eV": -7.83, "lower_mark_eV": -8.4, "upper_mark_eV": -7.1}}, "states_at_the_fermi_level_per_eV_per_atom": 0.22, "mean_states_per_eV_per_atom_in_ranges_from_the_fermi_level": {"−1.5 to 0 eV": 0.27, "−0.3 to 0 eV": 0.23, "0 to 0.3 eV": 0.23, "0 to 1.5 eV": 0.24}, "shares_at_the_fermi_level_percent": {"Au 5d": 6, "Ag 4d": 2, "Zn 3d": 1, "the rest": 90}, "states_at_the_fermi_level_per_eV_per_atom_of_its_element": {"Ag 4d": 0.031, "Au 5d": 0.049, "Zn 3d": 0.005}}, "ground_state": {"method": "r²SCAN", "program": "our DFT code", "energy_above_hull_meV_per_atom": 72, "magnetic_order": "none"}, "notes_on_the_results": {"notes": ["Within 1.5 eV of the Fermi level the density of states, per eV and atom and averaged over about 0.1 eV, is highest (0.32) at −1.20 eV. Within 1.5 eV of the Fermi level it is lowest (0.22) at the Fermi level.", "The rest of the states lies in shells that aren't named, such as most elements' outer s, or in no orbital, as between the atoms. At the Fermi level it is so large that the named shells are a poor description. Most metals' empty p shells aren't projected on, so their neighbours' counts and shares take in part of that weight.", "The remaining notes are on the crystal's structure and ground state.", "Another structure of this formula, one from Alexandria in space group R-3m, lies 71 meV per atom below the crystal."]}, "run_times": {"this_property": ["Our DFT code, r²SCAN single point with density of states (14 atoms, 252 k-points, 1,430-point k-mesh for the density of states): 4.0 min on 16 vCPUs (Intel Xeon)."]}}